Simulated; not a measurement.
{"formula": "YPo", "space_group": "Fm-3m", "property": "phonon-limited electrical resistivity", "method": {"name": "An attempt at harmonic phonons and their coupling to the electrons by linear response in PBEsol, with spin–orbit coupling", "program": "dft", "known_error": "In our tests on 16 heavy metals it gave 0.6 to 1.3 times the measured resistivities, and typically 0.85 times."}, "notes": ["The second relaxation and the linear response have no dispersion forces.", "The second relaxation has no spin–orbit coupling.", "It's in PBEsol since we don't run r²SCAN's linear response with spin–orbit coupling.", "The remaining notes are on the crystal's structure and ground state.", "A real form can lie above another if it is made at high pressure or temperature. DFT can also misrank two forms, as r²SCAN puts rutile above anatase, and hcp Co above bcc.", "Nearly all the compounds of Po from which the hull is built are copies of like elements' compounds, so a missing competing phase is likelier than usual."], "values": {"resistivity_300K_microohm_cm": null}, "structure": {"cell": {"a": 6.304}, "sites": [["Y", "4a", 0, 0, 0], ["Po", "4b", 0.5, 0.5, 0.5]], "relaxed_in": "r²SCAN+rVV10", "starting_structure": "a measured one from the Crystallography Open Database"}, "ground_state": {"method": "r²SCAN+rVV10", "program": "dft", "energy_above_hull_meV_per_atom": 79, "magnetic_order": "none"}, "notes_on_the_results": {"notes": ["No value is given. In PBEsol it has an imaginary harmonic phonon, of 3.2i meV at q = (0.67, 0.67, 0) in the reciprocal axes of the cell that is given. The crystal may distort, or be held by its atoms' own motion, or the functional may be wrong. A mode this small can also come from too few k-points. In that phonon, Y has 60% of the atoms' mean square displacement and Po 40%. Of the mean square motion between Y and its nearest neighbours (Po), 1% is along the bonds and the rest across them. For the linear response, the crystal was first relaxed again in PBEsol, where its volume is 2.4% smaller.", "The remaining notes are on the crystal's structure and ground state.", "The crystal lies 79 meV per atom above another structure of this formula, one built by analogy with a form of YTe, in space group P-6m2."]}, "run_times": {"this_property": ["PBEsol single point (2 atoms, 5×5×5 k-mesh): 2 s on 4 vCPUs (Intel Xeon).", "PBEsol relaxation, 2 runs (2 atoms): 8 s (15×15×15 k-mesh, 2 steps) and 13 s (11×11×11 k-mesh, 8 steps) on 4 vCPUs (Intel Xeon).", "PBEsol+SOC DFPT electron–phonon coupling with its ground state, Boltzmann resistivity and Eliashberg equations, stopped early after an imaginary phonon (2 atoms, 9×9×9 k-mesh, 3×3×3 q-mesh): 1.9 min on 16 vCPUs (Intel Xeon).", "Together these used 32 vCPU-minutes."]}}